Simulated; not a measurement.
{"formula": "CaGa4O7", "space_group": "C2/c", "property": "a calculation that gave no result", "of": {"calculation": "a search for hops corrected by DFT", "settings": {"ion": "O", "by": "vacancy", "directions": 1}}, "method": {"name": "a search for hops corrected by DFT, for the crystal as relaxed in r²SCAN", "program": "UPET 0.3.1, and the DFT code"}, "notes": ["The remaining notes are on the crystal's structure and ground state.", "The gap in r²SCAN is typically 20 to 30% too narrow, by our tests."], "structure": {"cell": {"a": 13.113, "b": 9.119, "c": 5.617, "beta": 104.78}, "sites": [["Ca", "4e", 0, 0.2066, 0.25], ["Ga", "8f", 0.121, 0.4365, 0.7447], ["Ga", "8f", 0.16, 0.0852, 0.8134], ["O", "4e", 0, 0.464, 0.25], ["O", "8f", 0.1136, 0.25, 0.6355], ["O", "8f", 0.1141, 0.0659, 0.0935], ["O", "8f", 0.1929, 0.4384, 0.0801]], "relaxed_in": "r²SCAN", "starting_structure": "a measured one from the Crystallography Open Database"}, "ground_state": {"method": "r²SCAN", "program": "dft", "energy_above_hull_meV_per_atom": 0, "magnetic_order": "none"}, "notes_on_the_results": {"notes": ["No barrier is given for O by vacancies, since DFT didn't settle the vacancy in 10 steps from the learned potential's structure. The search ran in the learned potential PET-MAD, in a supercell of 48 atoms that repeats every 8.7 Å, with the crystal's lattice held. The vacancy is made by removing O²⁻, against a uniform background charge. As the potential relaxes it in this supercell, without DFT, the vacancy is lowest at O2. It is 0.20 eV higher at O1, 0.40 eV higher at O3 and 0.58 eV higher at O4. In r²SCAN, O1 is the lowest, and O3 is 0.45 eV higher, O4 is 0.66 eV higher and O2 is 0.86 eV higher. As DFT relaxed O2, an atom moved 0.9 Å, so its energy may be another form's. As DFT relaxed O1, an atom moved 1.1 Å, so its energy may be another form's. As DFT relaxed O3, an atom moved 1.0 Å, so its energy may be another form's. As DFT relaxed O4, an atom moved 0.9 Å, so its energy may be another form's. Energies are counted from the vacancy's lowest form, and the potential's values, in the same supercell, are in brackets. Those values and all of the potential's other figures below come from structures that the potential relaxed and DFT didn't. The potential's figures are counted from its own lowest form, which it puts 0.20 eV below the one that is lowest in r²SCAN. The vacancy's hop calculated in r²SCAN is one from O1 to O1, of 2.88 Å in the bc plane, with its saddle at 0.99 eV (3.38). DFT's steps broke off before they had settled the lowest vacancy and the saddle at 0.99 eV, so each of those energies is only the last step's, and is no result. The potential's own energies, on structures that it relaxed and DFT didn't, give 3.38 eV in this supercell. Taken as they stand, DFT's give a path along c at 0.99 eV. That figure comes from a run that broke down, so it is no result. The potential's own figures are also in doubt, since the top of a hop that may decide the barrier changes from 3.38 to 0.75 eV between supercells of 48 and 288 atoms. So large a fall of the potential's barrier probably isn't an effect of the cell's size. In 16 of 18 such falls that we tested, the saddle had slid off as it was relaxed again in the larger cell. Within one search, any second potential only recalculates the energies, with no atom moved, and its figures aren't given here."]}, "run_times": {"this_calculation": ["The learned potential PET-MAD, relaxations and nudged elastic bands for a vacancy's hops, then single points of the smaller cell in PET-OMat (47 atoms, at least 24 paths, minima and saddles relaxed again with 287 atoms): 59 min on 16 vCPUs (AMD EPYC).", "The learned potential PET-MAD, finite-difference Hessian to precondition DFT's steps, 5 runs (47 atoms): 37 to 45 s each on 4 vCPUs (AMD EPYC), summing to 3.4 min.", "r²SCAN single point, 51 runs (47 atoms, 1 k-point, charged cell): 9 to 17 s each on 4 vCPUs (AMD EPYC), summing to 11 min.", "Together these used 17 vCPU-hours."]}}